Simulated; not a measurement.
{"formula": "Ni2VTe3", "space_group": "P2_1/m", "property": "one free layer's structure and bands, and the energy to peel it off the crystal", "method": {"name": "r²SCAN+rVV10", "program": "dft", "known_error": "Layers with moments or a Hubbard U are all but untested against measurement, and in our tests of r²SCAN+rVV10 on others its exfoliation energies lay within the wide scatter of measurements for three crystals and 35% under the one measurement for a fourth, and of gapless layers only graphene has been compared, whose work function it put 0.3 eV too low."}, "notes": ["The layer's values leave out spin–orbit coupling.", "The free layer keeps the order of spins that it has within the crystal, and no other was tried.", "r²SCAN can give a metal moments that the real one lacks, so the layer's may be false, and so may the bands that it has with them.", "The shortest contact between the crystal's layers is Te–Te.", "The layer was relaxed with about 14 Å of vacuum between its images, keeping its symmetry, and wasn't tested for distortions or unstable vibrations. Its cell is converged to about 0.3% by its stress, with any steps made between relaxations in fixed cells.", "The space group and the ground state are the bulk crystal's, as are the sizes of the errors in the later notes, though their warnings about the method hold for the layer too.", "The remaining notes are on the crystal's structure and ground state.", "r²SCAN+rVV10 can give a metal moments that are too large, or that the real one lacks, and can choose the wrong order."], "structure": {"free_layer": {"layer_group_in_its_standard_setting": "p2_1/m11", "cell": {"a": 3.667, "b": 20.946, "gamma": 90.0}, "columns": ["element", "x", "y", "height_Å", "moment_within_its_sphere_μB"], "atoms": [["Ni", 0.75, 0.4834, -0.718, 0.01], ["Ni", 0.75, 0.9835, -0.718, -0.01], ["Ni", 0.75, 0.294, -0.014, -0.4], ["Ni", 0.75, 0.794, -0.014, 0.4], ["Ni", 0.25, 0.206, 0.014, -0.4], ["Ni", 0.25, 0.706, 0.014, 0.4], ["Ni", 0.25, 0.0165, 0.718, 0.01], ["Ni", 0.25, 0.5165, 0.718, -0.01], ["V", 0.75, 0.1005, -0.08, 1.23], ["V", 0.75, 0.6005, -0.08, -1.23], ["V", 0.25, 0.3995, 0.08, 1.23], ["V", 0.25, 0.8995, 0.08, -1.23], ["Te", 0.25, 0.0422, -1.882, -0.02], ["Te", 0.25, 0.5422, -1.882, 0.02], ["Te", 0.75, 0.3757, -1.831, -0.07], ["Te", 0.75, 0.8757, -1.831, 0.07], ["Te", 0.75, 0.2011, -1.666, -0.05], ["Te", 0.75, 0.7011, -1.666, 0.05], ["Te", 0.25, 0.2989, 1.666, -0.05], ["Te", 0.25, 0.7989, 1.666, 0.05], ["Te", 0.25, 0.1243, 1.831, -0.07], ["Te", 0.25, 0.6243, 1.831, 0.07], ["Te", 0.75, 0.4578, 1.882, -0.02], ["Te", 0.75, 0.9578, 1.882, 0.02]], "relaxed_in": "r²SCAN+rVV10"}, "bulk_crystal": {"cell": {"a": 7.428, "b": 3.706, "c": 10.075, "beta": 108.17}, "sites": [["Ni", "2e", 0.0437, 0.25, 0.435], ["Ni", "2e", 0.5913, 0.25, 0.0871], ["V", "2e", 0.2057, 0.25, 0.6995], ["Te", "2e", 0.5723, 0.25, 0.8317], ["Te", "2e", 0.722, 0.25, 0.4913], ["Te", "2e", 0.9456, 0.25, 0.1722]], "relaxed_in": "r²SCAN+rVV10", "starting_structure": "a calculated one, made by putting other elements into a structure from the Materials Project or the Crystallography Open Database and relaxing it with the learned potential PET-OMat"}}, "values": {"exfoliation_energy_meV_per_Å2": 23.1, "exfoliation_energy_meV_per_atom": 75, "layer_band_gap_eV": 0.0, "layer_states_at_fermi_level_per_eV_per_atom": 0.34, "layer_work_function_eV": 4.79, "layer_magnetic_order": "antiferromagnetic", "layer_thickness_between_outermost_nuclei_Å": 3.76, "layer_strain_when_freed_percent": {"least": -1.1, "greatest": -0.1}, "layer_spacing_in_the_crystal_Å": 6.78, "shortest_contact_between_layers_Å": 3.83}, "ground_state": {"method": "r²SCAN+rVV10", "program": "dft", "energy_above_hull_meV_per_atom": 1, "magnetic_order": "antiferromagnetic"}, "notes_on_the_results": {"notes": ["The cell given is the layer's magnetic one, with 2 times the area of its chemical cell."]}, "run_times": {"this_property": ["r²SCAN+rVV10 single point, 11 runs (24 atoms, spin-polarised): from 44 s (45 k-points, cell with vacuum) to 4.5 min (450 k-points) on 16 vCPUs (Intel Xeon), summing to 31 min.", "r²SCAN+rVV10 relaxation in a fixed cell, 4 runs (24 atoms, 45 k-points, spin-polarised, cell with vacuum): from 61 s (5 steps) to 90 s (4 steps) on 16 vCPUs (Intel Xeon), summing to 4.7 min.", "r²SCAN+rVV10 single point with band energies (24 atoms, 45 k-points, bands at 60 k-points, spin-polarised, cell with vacuum): 3.1 min on 16 vCPUs (Intel Xeon).", "Together these used 10 vCPU-hours."]}}